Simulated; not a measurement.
{"formula": "Ba3CaFe2O9", "space_group": "P6_3/mmc", "property": "effective masses", "method": {"name": "r²SCAN+U without spin–orbit coupling or phonons, as the bare bands' conductivity masses, averaged over each edge's carriers at 300 K", "program": "The DFT code and BoltzTraP2 26.3.1"}, "notes": ["A carrier's mass is the harmonic mean over directions.", "The distance to the next band is the least at one k-point, among the states within 0.1 eV of the edge.", "The moments are held in their order, which a real crystal may have lost at 300 K. Another order, even of nearly the same energy, can halve or double a heavy mass.", "These masses can depend strongly on the U, and with the same U two codes differed by a quarter in one of our tests. Real carriers in such a crystal may hop as small polarons, which are left out.", "The remaining notes are on the crystal's structure and ground state.", "In our tests on oxides, the gap in r²SCAN with a U missed measured ones by 0.5 eV on average, and was about as often too wide as too narrow.", "r²SCAN+U can choose the wrong magnetic order, or give one to a crystal that really has none."], "caution": "Some of these results are doubtful; see the notes after them.", "values": {"electron_mass_mₑ": 7.7, "electron_masses_by_direction_mₑ": {"in the ab plane": 7.4, "along c": 8.3}, "electron_density_of_states_mass_mₑ": 10, "effective_density_of_conduction_states_at_300_K_per_cm3": 8.1e+20, "conduction_bottom_at": "M", "distance_to_the_next_conduction_band_of_its_spin_eV": 0.0, "hole_mass_mₑ": 2.8, "hole_masses_by_direction_mₑ": {"in the ab plane": 2.4, "along c": 4.3}, "hole_density_of_states_mass_mₑ": 2.6, "effective_density_of_valence_states_at_300_K_per_cm3": 1e+20, "valence_top_at": "Γ", "distance_to_the_next_valence_band_of_its_spin_eV": 0.0}, "structure": {"cell": {"a": 5.798, "c": 14.208}, "sites": [["Ba", "2b", 0, 0, 0.25], ["Ba", "4f", "1/3", "2/3", 0.092], ["Ca", "2a", 0, 0, 0], ["Fe", "4f", "1/3", "2/3", 0.6584], ["O", "6h", 0.5237, 0.0474, 0.25], ["O", "12k", 0.1821, 0.3642, 0.5918]], "relaxed_in": "r²SCAN+U (U = 2.5 eV on Fe)", "starting_structure": "a guess, made by putting other elements into another crystal's structure, and relaxing or resizing it with learned potentials"}, "ground_state": {"method": "r²SCAN+U", "program": "dft", "energy_above_hull_meV_per_atom": 0, "magnetic_order": "antiferromagnetic"}, "notes_on_the_results": {"on_the_method": {"known_error": "We have no test on magnets or on bands as narrow as its electrons', whose masses depend strongly on the functional and the U, and whose real carriers often hop as small polarons."}}, "run_times": {"this_property": ["r²SCAN+U single point with band energies, 5 runs (30 atoms, 147 k-points, spin-polarised): from 46 s (bands at 16 k-points) to 5.1 min (bands at 320 k-points) on 16 vCPUs, summing to 12 min.", "BoltzTraP2, band interpolation and Boltzmann transport (30 atoms, 30 bands, 79 irreducible k-points): 7 s on 4 vCPUs (Intel Xeon).", "Together these used 3.2 vCPU-hours."]}}